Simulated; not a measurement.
{"formula": "TiCo4Si2", "space_group": "P4_2/mnm", "property": "magnetocrystalline anisotropy and orbital moments", "method": {"name": "r²SCAN with spin–orbit coupling, in the projected form, by second variation, summed by tetrahedra, without the spins' canting", "program": "dft", "known_error": "On 20 ferromagnetic metals in our tests, given their measured structures and orders, it had the measured easy direction for 16 and the anisotropy constant within a factor of two for 10, but another order can reverse its sign. r²SCAN has no unique form for spins that can tilt. On 60 random magnets with small cells, in the DFT code but with smearing, older PAW data and coarser k-meshes, the spin–orbit part in its multicollinear form, which we trust less, differed from the projected form's by a median of 21%, and had the other sign for 6."}, "notes": ["The anisotropy field is 2K/M, the magnetic hardness is √(K/μ₀M²), and the bound on the energy product is for a coercivity as large as that field.", "The anisotropy is for 0 K, and includes the dipolar energy. We haven't tested the orbital moments against measurements.", "The remaining notes are on the crystal's structure and ground state.", "r²SCAN puts the magnetic metals Cr, Fe and Co too low in energy beside many of their compounds, so one that has been made can seem unstable, most of all where that element is among its competing phases.", "r²SCAN can give a metal moments that are too large, or that the real one lacks, and can choose the wrong order."], "structure": {"cell": {"a": 6.702, "c": 3.759}, "sites": [["Ti", "2a", 0, 0, 0], ["Co", "8i", 0.1506, 0.5968, 0], ["Si", "4f", 0.2872, 0.2872, 0]], "relaxed_in": "r²SCAN", "starting_structure": "a guess, made by putting other elements into a structure that a learned potential had relaxed, and scaling its cell"}, "values": {"anisotropy_constant_MJ_per_m3": 1.29, "anisotropy_energy_meV_per_magnetic_atom": 0.17, "easy_axis": "c", "direction_is_clear_of_the_k_point_error": true, "anisotropy_field_T": 3.8, "magnetic_hardness_parameter": 1.49, "bound_on_the_energy_product_kJ_per_m3": 146, "spin_magnetisation_T": 0.86, "orbital_moments_μB": {"spins along c": {"Ti": 0.023, "Co": 0.067}, "spins along a": {"Ti": 0.007, "Co": 0.057}}}, "ground_state": {"method": "r²SCAN", "program": "dft", "energy_above_hull_meV_per_atom": 145, "magnetic_order": "ferromagnetic"}, "notes_on_the_results": {"notes": ["Spin–orbit coupling is added to the collinear state by second variation. In r²SCAN the spin moments within atomic spheres are Ti 0.35, Co 1.56, Si −0.03 μB. The magnetic atoms are taken to be those of Co.", "The easy axis is c. Spins at right angles to it, along a, cost 0.170 meV per magnetic atom more, so K = 1.29 MJ/m³, to within about 0.04 from the k-points and how they are summed.", "In meV per magnetic atom, the energy along a less that along c is made of +0.158 from spin–orbit coupling in second variation with smearing, +0.010 from removing the smearing and +0.002 from the dipolar fields between the atoms (without a sample's shape). Half the change in each element's spin–orbit energy is Ti +0.001, Co +0.156, Si +0.001. That splits what two elements cause together equally between them, and would add up to the first part if second order were exact.", "Orbital moments are means over a site's atoms, projected on orthogonalised (Löwdin) atomic orbitals, in second variation, and positive where parallel to the atom's spin.", "The dipolar part is summed over the spin density of the run without spin–orbit coupling. It leaves out each atom's field on itself, taking an atom to be all the points that lie nearest to it.", "In its projected form, r²SCAN sees the spin density only along the direction that is being tested, so a tilt of the spins away from that direction has no exchange field. Symmetry lets the spins cant when they lie along some of these directions. The projected form leaves out the energy of that canting, which can exceed the whole anisotropy, and reverse its sign.", "The finest k-mesh has 2,000 points. The directions' energies are summed on it by tetrahedra, which have no smearing but converge more slowly with the k-mesh. The density, the spin and orbital moments and the elements' shares have a Gaussian smearing of 0.1 eV. The PAW data and the cutoff, of 561 eV, are the defaults of the DFT code."]}, "run_times": {"this_property": ["r²SCAN single point (14 atoms, 250 k-points, spin-polarised): 25 s on 4 vCPUs (Intel Xeon).", "NumPy and SciPy, dipolar sum over the spin density: 6 s on 4 vCPUs (Intel Xeon).", "r²SCAN single point with force-theorem magnetic anisotropy, continued from the converged state (14 atoms, 250 k-points, 2,000-point k-mesh for the non-self-consistent bands, spin-polarised): 3.5 min on 4 vCPUs (Intel Xeon).", "Together these used 16 vCPU-minutes."]}}